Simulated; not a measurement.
{"formula": "Mg3BeAl8O16", "space_group": "P6_3mc", "property": "refractive index and optical absorption", "method": {"name": "r²SCAN by independent particles, moved to HSE06's gap, without excitons, local fields, phonons or spin–orbit coupling", "program": "dft", "known_error": "In our tests on 54 crystals with direct gaps over 1.2 eV, it missed the refractive index measured below the gap by 3% on average, while Abbe numbers were about a quarter too high, and absorption near the edge was often only half the measured."}, "notes": ["The onsets share the error of HSE06's gap. In our tests on 19 crystals other than halides to which it gave over 6 eV, HSE06 missed the measured gap, mostly an edge of absorption, by 0.65 eV on average, and was usually too narrow.", "The remaining notes are on the crystal's structure and ground state.", "The gap in r²SCAN is typically 20 to 30% too narrow, by our tests."], "caution": "The crystal's structure or ground state is in some doubt; see the notes after the results.", "values": {"refractive_index_at_long_wavelengths": 1.67, "electronic_permittivity": 2.79, "refractive_index_at_589_nm": 1.68, "birefringence_at_long_wavelengths": 0.003, "birefringence_at_589_nm": 0.003, "abbe_number": 83, "onset_of_direct_absorption_at_1_per_μm_eV": 7.3, "onset_above_band_gap_eV": 0.03, "onset_of_direct_absorption_at_10_per_μm_eV": 7.96, "direct_absorption_at_589_nm_per_μm": 0, "efficiency_of_an_ideal_solar_cell_0.5_μm_thick_by_direct_absorption_percent": 0.0}, "measured": ["Measured: refractive index 1.721 (taaffeite, at 589 nm, single value).", "Measured: refractive index 1.72 (taaffeite, at 589 nm, mean index).", "Measured: size of the birefringence 0.004 (taaffeite, single crystal, at 589 nm).", "Measured: size of the birefringence 0.004 (taaffeite, single crystal, natural gem)."], "structure": {"cell": {"a": 5.68, "c": 18.323}, "sites": [["Mg", "2a", 0, 0, 0], ["Mg", "2a", 0, 0, 0.2008], ["Mg", "2b", "1/3", "2/3", 0.2665], ["Be", "2b", "1/3", "2/3", 0.0038], ["Al", "2b", "1/3", "2/3", 0.4506], ["Al", "2b", "1/3", "2/3", 0.733], ["Al", "6c", 0.1669, 0.8331, 0.8609], ["Al", "6c", 0.4984, 0.5016, 0.1066], ["O", "2a", 0, 0, 0.3088], ["O", "2b", "1/3", "2/3", 0.1615], ["O", "2b", "1/3", "2/3", 0.5483], ["O", "2b", "1/3", "2/3", 0.9165], ["O", "6c", 0.1618, 0.8382, 0.4175], ["O", "6c", 0.1853, 0.8147, 0.0476], ["O", "6c", 0.1857, 0.8143, 0.6657], ["O", "6c", 0.4807, 0.5193, 0.8003]], "relaxed_in": "r²SCAN", "starting_structure": "a measured one from the Crystallography Open Database"}, "ground_state": {"method": "r²SCAN", "program": "dft", "energy_above_hull_meV_per_atom": 0, "magnetic_order": "none"}, "notes_on_the_results": {"notes": ["Every transition is moved up by 0.99 eV, which makes the least direct gap 7.27 eV, as in HSE06. That is also its band gap.", "The transition across r²SCAN's least direct gap, at Γ, is allowed: its Kane energy 2|p|²/m is 4.79 eV, as a mean over polarisations (7.2 across c and 0.00 along c). That is summed over the 4 transitions within about 0.03 eV of the lowest. Another strong transition lies only 0.11 eV higher, and isn't counted.", "Some polarisation reaches 1 per μm at 7.28 eV, and at 7.38 eV all of them do, a spread of 0.10 eV. By axis, it is first reached at 7.28 eV across c and 7.38 eV along c.", "Up to 14 eV, the mean ε₂, smoothed by 0.1 eV, has a peak of 3.3 at 12.2 eV.", "The remaining notes are on the crystal's structure and ground state.", "Learned potentials relaxed some other structures of this formula and put them higher, and DFT didn't calculate them, so one may still be lower."]}, "run_times": {"this_property": ["HSE06 single point with band energies (56 atoms, 16 k-points, bands at 4 k-points): 63 s on 16 vCPUs (AMD EPYC).", "r²SCAN single point with independent-particle optics (56 atoms, 50 k-points, 288 bands, k·p interpolation between the k-points): 2.7 min on 4 vCPUs (AMD EPYC).", "r²SCAN single point with independent-particle optics (56 atoms, 50 k-points, 1 k-point for the optics, 95 empty bands): 21 s on 16 vCPUs (AMD EPYC).", "Together these used 33 vCPU-minutes."]}}